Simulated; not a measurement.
{"series": "Ions by the loss of NEt2 from M(NEt2)(OH), in the gas", "what_changes": "the central atom, M", "about": "These values are gathered from the members' own records, and the series may have further members that aren't given here. A pair of members is compared in the methods that have both. The methods disagree on it if two put it in opposite orders, each by more than any stated margin, and it's otherwise too close to tell if one is within that margin. Signs are counted likewise. A percentage is null where the mean size is within the margin. Agreement between methods doesn't show that they're right.", "quantities": [{"quantity": "the threshold at 0 K of dissociative attachment, with the electron on what is lost, in eV", "methods_and_checks": ["A threshold is the least energy that an electron has to bring for the parts at rest, with no barrier or resonance calculated, and a negative one means that the step gives out energy. Single points in PySCF, in a triple-zeta basis with diffuse functions (quadruple zeta for CCSD(T)), on ωB97X-D3(BJ) structures, with a shared spin–orbit shift and, unless the value is vertical, zero-point energy. A member may never have been made. Each ion has the lowest form that any start reached. Other isomers weren't searched for, and may lie lower. Thresholds of attachment aren't checked against measurements."], "members": [{"member": "e⁻ + Mg(NEt2)(OH) → Mg(OH) + NEt2⁻", "ωB97M-V": 2.38, "PBE0-D3(BJ)": 2.22, "r²SCAN-D4": 2.12, "B2GP-PLYP-D3(BJ)": 2.32, "CCSD(T)": 2.36}, {"member": "e⁻ + Se(NEt2)(OH) → Se(OH) + NEt2⁻", "ωB97M-V": 1.52, "PBE0-D3(BJ)": 1.57, "r²SCAN-D4": 1.44, "B2GP-PLYP-D3(BJ)": 1.57, "CCSD(T)": 1.57}, {"member": "e⁻ + Te(NEt2)(OH) → Te(OH) + NEt2⁻", "ωB97M-V": 1.26, "PBE0-D3(BJ)": 1.31, "r²SCAN-D4": 1.16, "B2GP-PLYP-D3(BJ)": 1.33, "CCSD(T)": 1.31}], "agreement": {"margin": 0.05, "all methods": {"on_each_member's_sign": {"agree": 3, "disagree": 0}, "on_each_pair's_order": {"agree": 3, "disagree": 0}}, "PBE0-D3(BJ) against ωB97M-V": {"on_each_member's_sign": {"agree": 3, "disagree": 0}, "on_each_pair's_order": {"agree": 3, "disagree": 0}, "mean_difference": -0.02, "mean_absolute_difference_as_percent_of_the_mean_size": 5.0, "mean_absolute_difference_in_changes_between_members_as_percent_of_their_mean_size": 18.7}, "r²SCAN-D4 against ωB97M-V": {"on_each_member's_sign": {"agree": 3, "disagree": 0}, "on_each_pair's_order": {"agree": 3, "disagree": 0}, "mean_difference": -0.147, "mean_absolute_difference_as_percent_of_the_mean_size": 8.5, "mean_absolute_difference_in_changes_between_members_as_percent_of_their_mean_size": 16.1}, "B2GP-PLYP-D3(BJ) against ωB97M-V": {"on_each_member's_sign": {"agree": 3, "disagree": 0}, "on_each_pair's_order": {"agree": 3, "disagree": 0}, "mean_difference": 0.02, "mean_absolute_difference_as_percent_of_the_mean_size": 3.5, "mean_absolute_difference_in_changes_between_members_as_percent_of_their_mean_size": 11.6}, "CCSD(T) against ωB97M-V": {"on_each_member's_sign": {"agree": 3, "disagree": 0}, "on_each_pair's_order": {"agree": 3, "disagree": 0}, "mean_difference": 0.0267, "mean_absolute_difference_as_percent_of_the_mean_size": 2.3, "mean_absolute_difference_in_changes_between_members_as_percent_of_their_mean_size": 6.3}}}, {"quantity": "the threshold at 0 K of dissociative ionisation, in eV", "methods_and_checks": ["A threshold is the least energy that an electron has to bring for the parts at rest, with no barrier or resonance calculated, and a negative one means that the step gives out energy. Single points in PySCF, in a triple-zeta basis with diffuse functions (quadruple zeta for CCSD(T)), on ωB97X-D3(BJ) structures, with a shared spin–orbit shift and, unless the value is vertical, zero-point energy. A member may never have been made. Each ion has the lowest form that any start reached. Other isomers weren't searched for, and may lie lower. The check that follows covers only the members that are marked as within it. On 16 measured thresholds of dissociative ionisation (of halomethanes, three hydrides and three carbonyls), ωB97M-V is off by a mean of 0.25 eV (2.1%), which passes the limit of 3% that was set beforehand, as do its trends."], "members": [{"member": "e⁻ + Mg(NEt2)(OH) → Mg(OH)⁺ + NEt2 + 2 e⁻", "ωB97M-V": 10.37, "PBE0-D3(BJ)": 10.34, "r²SCAN-D4": 10.2, "B2GP-PLYP-D3(BJ)": 10.46, "CCSD(T)": 10.48}, {"member": "e⁻ + Se(NEt2)(OH) → Se(OH)⁺ + NEt2 + 2 e⁻", "ωB97M-V": 11.31, "PBE0-D3(BJ)": 11.25, "r²SCAN-D4": 11.12, "B2GP-PLYP-D3(BJ)": 11.32, "CCSD(T)": 11.44}, {"member": "e⁻ + Te(NEt2)(OH) → Te(OH)⁺ + NEt2 + 2 e⁻", "ωB97M-V": 10.54, "PBE0-D3(BJ)": 10.47, "r²SCAN-D4": 10.3, "B2GP-PLYP-D3(BJ)": 10.54, "CCSD(T)": 10.62}], "agreement": {"margin": 0.05, "all methods": {"on_each_member's_sign": {"agree": 3, "disagree": 0}, "on_each_pair's_order": {"agree": 3, "disagree": 0}}, "PBE0-D3(BJ) against ωB97M-V": {"on_each_member's_sign": {"agree": 3, "disagree": 0}, "on_each_pair's_order": {"agree": 3, "disagree": 0}, "mean_difference": -0.0533, "mean_absolute_difference_as_percent_of_the_mean_size": 0.5, "mean_absolute_difference_in_changes_between_members_as_percent_of_their_mean_size": 4.3}, "r²SCAN-D4 against ωB97M-V": {"on_each_member's_sign": {"agree": 3, "disagree": 0}, "on_each_pair's_order": {"agree": 3, "disagree": 0}, "mean_difference": -0.2, "mean_absolute_difference_as_percent_of_the_mean_size": 1.9, "mean_absolute_difference_in_changes_between_members_as_percent_of_their_mean_size": 7.4}, "B2GP-PLYP-D3(BJ) against ωB97M-V": {"on_each_member's_sign": {"agree": 3, "disagree": 0}, "on_each_pair's_order": {"agree": 3, "disagree": 0}, "mean_difference": 0.0333, "mean_absolute_difference_as_percent_of_the_mean_size": 0.3, "mean_absolute_difference_in_changes_between_members_as_percent_of_their_mean_size": 9.6}, "CCSD(T) against ωB97M-V": {"on_each_member's_sign": {"agree": 3, "disagree": 0}, "on_each_pair's_order": {"agree": 3, "disagree": 0}, "mean_difference": 0.107, "mean_absolute_difference_as_percent_of_the_mean_size": 1.0, "mean_absolute_difference_in_changes_between_members_as_percent_of_their_mean_size": 5.3}}}, {"quantity": "the threshold at 0 K of dissociative attachment, with the electron on what remains, in eV", "methods_and_checks": ["A threshold is the least energy that an electron has to bring for the parts at rest, with no barrier or resonance calculated, and a negative one means that the step gives out energy. Single points in PySCF, in a triple-zeta basis with diffuse functions (quadruple zeta for CCSD(T)), on ωB97X-D3(BJ) structures, with a shared spin–orbit shift and, unless the value is vertical, zero-point energy. A member may never have been made. Each ion has the lowest form that any start reached. Other isomers weren't searched for, and may lie lower. Thresholds of attachment aren't checked against measurements."], "members": [{"member": "e⁻ + Mg(NEt2)(OH) → Mg(OH)⁻ + NEt2", "ωB97M-V": 1.85, "PBE0-D3(BJ)": 1.69, "r²SCAN-D4": 1.72, "B2GP-PLYP-D3(BJ)": 1.95, "CCSD(T)": 1.94}, {"member": "e⁻ + Se(NEt2)(OH) → Se(OH)⁻ + NEt2", "ωB97M-V": 0.47, "PBE0-D3(BJ)": 0.48, "r²SCAN-D4": 0.36, "B2GP-PLYP-D3(BJ)": 0.54, "CCSD(T)": 0.53}, {"member": "e⁻ + Te(NEt2)(OH) → Te(OH)⁻ + NEt2", "ωB97M-V": 0.15, "PBE0-D3(BJ)": 0.15, "r²SCAN-D4": 0.03, "B2GP-PLYP-D3(BJ)": 0.26, "CCSD(T)": 0.23}], "agreement": {"margin": 0.05, "all methods": {"on_each_member's_sign": {"agree": 2, "disagree": 0, "too_close_to_tell": 1}, "on_each_pair's_order": {"agree": 3, "disagree": 0}}, "PBE0-D3(BJ) against ωB97M-V": {"on_each_member's_sign": {"agree": 3, "disagree": 0}, "on_each_pair's_order": {"agree": 3, "disagree": 0}, "mean_difference": -0.05, "mean_absolute_difference_as_percent_of_the_mean_size": 6.9, "mean_absolute_difference_in_changes_between_members_as_percent_of_their_mean_size": 10.0}, "r²SCAN-D4 against ωB97M-V": {"on_each_member's_sign": {"agree": 2, "disagree": 0, "too_close_to_tell": 1}, "on_each_pair's_order": {"agree": 3, "disagree": 0}, "mean_difference": -0.12, "mean_absolute_difference_as_percent_of_the_mean_size": 14.6, "mean_absolute_difference_in_changes_between_members_as_percent_of_their_mean_size": 1.2}, "B2GP-PLYP-D3(BJ) against ωB97M-V": {"on_each_member's_sign": {"agree": 3, "disagree": 0}, "on_each_pair's_order": {"agree": 3, "disagree": 0}, "mean_difference": 0.0933, "mean_absolute_difference_as_percent_of_the_mean_size": 11.3, "mean_absolute_difference_in_changes_between_members_as_percent_of_their_mean_size": 2.4}, "CCSD(T) against ωB97M-V": {"on_each_member's_sign": {"agree": 3, "disagree": 0}, "on_each_pair's_order": {"agree": 3, "disagree": 0}, "mean_difference": 0.0767, "mean_absolute_difference_as_percent_of_the_mean_size": 9.3, "mean_absolute_difference_in_changes_between_members_as_percent_of_their_mean_size": 1.8}}}]}